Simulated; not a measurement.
{"formula": "BaCoNbO5", "space_group": "C2/c", "property": "electric field gradients and quadrupole couplings", "method": {"name": "r²SCAN+U (U = 2.3 eV on Co)", "program": "dft", "known_error": "In our tests on 74 crystals, none a known magnet or with a U, 83 quadrupole couplings lay typically 10% from the measured ones, but small ones can be far off, and in four salts with nearly degenerate d orbitals Fe's Mössbauer splittings were mostly 1.6 to 3 times too large."}, "notes": ["The gradients are for atoms at rest. Vzz is the tensor's principal value of largest size. A coupling is the size of eQVzz/h, for the isotope's tabulated quadrupole moment Q (Stone, IAEA, INDC(NDS)-0833, 2021). A site's number counts its element's sites in the structure's order.", "The gradients are those of the magnetic state, whose order, uneven filling of the orbitals or slight distortion can give a site a gradient or an asymmetry that the structure's symmetry forbids. Where it makes a site's atoms differ, the largest is given. An NQR line leaves out the hyperfine field of that order, which would split it.", "The remaining notes are on the crystal's structure and ground state.", "In our tests on oxides, the gap in r²SCAN with a U missed measured ones by 0.5 eV on average, and was about as often too wide as too narrow.", "r²SCAN+U can choose the wrong magnetic order, or give one to a crystal that really has none."], "caution": "The crystal's structure or ground state is in some doubt; see the notes after the results.", "values": {"sites": {"Ba": {"Vzz_1e21_V_per_m2": 17.6, "asymmetry": 0.06, "isotope": "137Ba", "quadrupole_coupling_size_MHz": 100, "highest_NQR_line_MHz": 50.3}, "Co": {"Vzz_1e21_V_per_m2": -14.4, "asymmetry": 0.62, "isotope": "59Co", "quadrupole_coupling_size_MHz": 146, "highest_NQR_line_MHz": 30.1}, "Nb": {"Vzz_1e21_V_per_m2": 6.73, "asymmetry": 0.8, "Vzz_axis": "at 79° to its shortest bond (to O)", "isotope": "93Nb", "quadrupole_coupling_size_MHz": 52.1, "highest_NQR_line_MHz": 8.22}, "O1": {"Vzz_1e21_V_per_m2": 0.63, "asymmetry": 0.56, "isotope": "17O", "quadrupole_coupling_size_MHz": 0.39, "highest_NQR_line_MHz": 0.111}, "O2": {"Vzz_1e21_V_per_m2": 4.43, "asymmetry": 0.4, "isotope": "17O", "quadrupole_coupling_size_MHz": 2.74, "highest_NQR_line_MHz": 0.798}, "O3": {"Vzz_1e21_V_per_m2": 4.23, "asymmetry": 0.49, "isotope": "17O", "quadrupole_coupling_size_MHz": 2.62, "highest_NQR_line_MHz": 0.753}}}, "structure": {"cell": {"a": 6.88, "b": 9.598, "c": 7.525, "beta": 111.66}, "sites": [["Ba", "4e", 0, 0.3306, 0.25], ["Co", "4e", 0, 0.6842, 0.25], ["Nb", "4a", 0, 0, 0], ["O", "4e", 0, 0.0559, 0.25], ["O", "8f", 0.0824, 0.1935, 0.5966], ["O", "8f", 0.1987, 0.4377, 0.9127]], "relaxed_in": "r²SCAN+U (U = 2.3 eV on Co)", "starting_structure": "a calculated one from the Alexandria database"}, "ground_state": {"method": "r²SCAN+U", "program": "dft", "energy_above_hull_meV_per_atom": 96, "magnetic_order": "antiferromagnetic"}, "notes_on_the_results": {"notes": ["By Löwdin's projections, Nb's d orbitals hold 3.01 electrons, and dxy + dx²−y² − (dxz + dyz)/2 − dz² is +0.03, with z along the axis of Vzz. These counts move charge from anions to cations, so they compare only between sites with like neighbours, and to about 0.03 electron. A positive imbalance makes Vzz more positive, but uneven p orbitals, which aren't counted, often outweigh it.", "The remaining notes are on the crystal's structure and ground state.", "The electrons with a U may settle in several states, and this is the lowest that a search found in this cell."]}, "run_times": {"this_property": ["r²SCAN+U single point with electric field gradients (32 atoms, 90 k-points, spin-polarised): 45 s on 16 vCPUs (AMD EPYC).", "r²SCAN+U single point (32 atoms, 90 k-points, spin-polarised): 54 s on 16 vCPUs (AMD EPYC).", "Together these used 26 vCPU-minutes."]}}